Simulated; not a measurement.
{"formula": "Cs2LiAs", "space_group": "Cmcm", "property": "effective masses", "method": {"name": "r²SCAN+rVV10 without spin–orbit coupling or phonons, as the bare bands' conductivity masses, averaged over each edge's carriers at 300 K", "program": "The DFT code and BoltzTraP2 26.3.1", "known_error": "We have no test on bands as narrow as its holes', whose masses depend strongly on the functional, and whose real carriers often hop as small polarons, while in our tests the electrons' masses of 12 semiconductors were 8% off HSE06's."}, "notes": ["A carrier's mass is the harmonic mean over directions.", "The distance to the next band is the least at one k-point, among the states within 0.1 eV of the edge.", "The remaining notes are on the crystal's structure and ground state.", "The gap in r²SCAN+rVV10 is typically 20 to 30% too narrow, by our tests."], "structure": {"cell": {"a": 11.195, "b": 8.088, "c": 6.437}, "sites": [["Cs", "8g", 0.167, 0.3591, 0.25], ["Li", "4a", 0, 0, 0], ["As", "4c", 0, 0.769, 0.25]], "relaxed_in": "r²SCAN+rVV10", "starting_structure": "a calculated one, made by putting other elements into a structure from the Materials Project or the Crystallography Open Database and relaxing it with the learned potential PET-OMat"}, "values": {"electron_mass_mₑ": 0.24, "electron_masses_by_direction_mₑ": {"along c": 0.24, "along b": 0.24, "along a": 0.25}, "electron_density_of_states_mass_mₑ": 0.23, "effective_density_of_conduction_states_at_300_K_per_cm3": 2.8e+18, "conduction_bottom_at": "Γ", "distance_to_the_next_conduction_band_eV": 0.3, "hole_mass_mₑ": 3.1, "hole_masses_by_direction_mₑ": {"along a": 2.1, "along c": 3.1, "along b": 5.6}, "hole_density_of_states_mass_mₑ": 4.0, "effective_density_of_valence_states_at_300_K_per_cm3": 2e+20, "valence_top_at": "Γ", "distance_to_the_next_valence_band_eV": 0.0}, "ground_state": {"method": "r²SCAN+rVV10", "program": "dft", "energy_above_hull_meV_per_atom": 0, "magnetic_order": "none"}, "run_times": {"this_property": ["r²SCAN+rVV10 single point with band energies (8 atoms, 36 k-points, bands at 39 k-points): 16 s on 4 vCPUs (Intel Xeon).", "r²SCAN+rVV10 single point with band energies, 5 runs (8 atoms, 36 k-points): from 7 s (bands at 143 k-points) to 13 s (bands at 320 k-points) on 16 vCPUs, summing to 52 s.", "BoltzTraP2, band interpolation and Boltzmann transport (8 atoms, 7 bands, 621 irreducible k-points): 14 s on 4 vCPUs (AMD EPYC).", "Together these used 16 vCPU-minutes."]}}